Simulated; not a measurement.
{"property": "capture of carriers at a defect's level", "host": "4H-SiC", "formula": "SiC", "space_group": "P6_3mc", "defect": "Ge on a site of Si next to vanadium (V, which isn't a vacancy) on a site of Si", "symbol": "Ge_Si–V_Si", "level": "(0/-1)", "lies_on": "the hexagonal site of Si and the quasi-cubic site of Si", "series": ["Capture at the levels of Ge_Si–V_Si in 4H-SiC", "Capture at the (0/-1) level of Ge_Si in 4H-SiC, alone and with a neighbouring defect", "Capture at the (0/-1) level of V_Si in 4H-SiC, alone and with a neighbouring defect"], "method": "Every value is calculated by DFT, and not measured, in our plane-wave PAW DFT code. Each is under its method's name: the screened hybrid HSE06; DD-r²SCAN, which is r²SCAN with a share of 1/ε∞ = 0.151 of unscreened exact exchange; the middle-range hybrid HISS; or plain r²SCAN, whose gap is too narrow. The cell has 160 sites, on r²SCAN's lattice, with a shifted 2×2×2 k-mesh and smooth cutoffs centred on 390 eV (HSE06, DD-r²SCAN, HISS and r²SCAN). Each charge's start came from a search of many sites, shapes and spins in r²SCAN and HSE06, on an earlier build. HSE06 relaxed those starts. To find two states that a downhill path joins, one charge's structure is then given the other charge and relaxed. Each method relaxed both states at those spins, and followed each along the line through the minima, with closed shells kept unpolarised. Lower electronic states were searched for at both minima's structures, and not at the other points. The points take a looser SCF tolerance than the default, which moved a test's energy by under 0.2 meV. Where the carrier leaves its orbital on the defect, the difference of the two curves is extended as a straight line. Levels have Kumagai and Oba's correction (Phys. Rev. B 89, 195205), and count from that method's own band edges. The ions beyond the cell are added, as a second vibration that a point charge displaces, to the relaxation energies, Huang–Rhys factors, light, barriers and cross-sections. Cross-sections follow Alkauskas, Yan and Van de Walle (Phys. Rev. B 90, 075202), on each method's anharmonic curves. All take HSE06's electron–phonon coupling with the bands within 26 meV of the edge, uncorrected for the cell's charge, and a point charge's Sommerfeld factor at HSE06's harmonic mean mass. That analysis is by our own code. There is no spin–orbit coupling, dispersion term, vibrational entropy or narrowing of the gap by vibrations.", "lab_check": {"result": "This kind missed most of the marks that were set before it was compared with measurements. Only its levels passed. The figures are HSE06's, mostly for Si, Ge and GaN, and no gate oxide or silicon nitride was checked.", "levels": "Passed in HSE06 and DD-r²SCAN, and missed in the other two. 55 of 57 were found, and missed by 0.13 eV on average (10% of the gap), and by up to 0.67. DD-r²SCAN's missed by 0.13, HISS's by 0.18 and r²SCAN's by 0.28. Differences within a host missed by 0.14 eV, which is 90% of their mean size, though those over 0.2 eV had the right sign in 93% of pairs. The only three in oxides (Ga₂O₃ and ZnO) were all about 0.4 eV too shallow (34 to 71% of their depth). HSE06's gaps of GaN and AlN are 8% too narrow, and the other hybrids' 5 to 16% too wide. Oxides' gaps may be further off.", "relaxation_energies": "Missed. 20 were too large by 0.17 eV on average (53% of the measured mean), as an offset and not a factor, and the other hybrids' were larger still. In GaN about 0.07 eV of that comes from how the measured ones are defined. Changes within a host were good to 28%, and those over 0.1 eV had the right sign in 96% of pairs. Ten phonon energies were 37% too low, largely as they leave out the ions beyond the cell.", "light": "Missed. All 16 energies were too low, by 0.45 eV on average (17%; DD-r²SCAN's missed by 12% and HISS's by 11%) and by up to 1.3 in ZnO, though changes over 0.2 eV within a host all had the right sign. Ten widths in GaN were within 11% on average, but their order was unreliable.", "cross_sections": "Missed badly. 30 of 44 got a value. The 16 that release under three times their relaxation energy were off by a median factor of 10, and by up to 10⁵. The other 14 were off by a median factor of about 6,000, and by up to 10¹⁰ or more, nearly all too low, as were all 7 at attractive centres.", "barriers": "Missed. The cross-sections' own had a value for only 11, which missed by 0.02 eV on average, or as much as their size. Of the 16 classical barriers on the curves, 8 were under 0.1 eV, and the rest were 0.12 to 2.3 eV. So a high barrier or a small cross-section here doesn't show that the real capture is slow."}, "known_error": "A random sample, of 69 levels of 25 defects, was repeated in HSE06 in a cell about twice as large, at one k-point. In gaps over 2 eV the levels moved by 0.3% of the gap on average, the relaxation energies by 1.5% of their mean and the barriers by 5% of theirs. In narrower gaps those were 1.3%, 7% and 27%, the last mostly in a few cases. Cross-sections typically moved under twofold, but at worst by over 10⁵ (in Ge). By the later, fuller set of those repeats, about one in nine distances between the minima, and one in seven Huang–Rhys factors, moved by 10% or more. Searching 26 crossings in all coordinates changed their barriers by about 20% of their mean, and lowered 5 by over 0.1 eV. In a small cell, VASP's HSE06 repeated 172 sums of the two relaxation energies to 0.3% of their mean in the wider gaps, and to 0.5% in the narrower. In one more it ended in another electronic state, and was 55% higher. A barrier that rests on an extended curve is rough. Searching 61 defects again, with three times the random moves, found a lower state at 7 of their 183 stable charges (4%).", "definitions": "Q is the mass-weighted distance along the straight line from the higher charge's minimum (x = 0) to the lower's (x = 1). A charge's relaxation energy is its energy at the other's structure above its own minimum. Its phonon energy is from the cell's curvature along Q about that minimum, and its Huang–Rhys factor counts the phonons in its relaxation. A barrier on the curves is the least classical energy at which the two states meet, with the carrier at its band's edge. Tunnelling or a crossing off the line can make a real activation energy far lower, and a repulsive centre's field adds to it. Marcus's is (released − λ)²/4λ, for the mean relaxation energy λ, where the two are within twofold. A capture is inverted if it releases more than the final charge's relaxation energy. Light's energies are vertical ones, between the level and that band's edge. They're given where they lie in the gap and both charges keep the carrier on the defect, and don't show that it glows. A width is at half height, for a Gaussian. It takes one vibration along the line for all those in the cell, and so is narrower than they would give wherever soft and stiff ones both take part. A cross-section is for direct capture by many phonons alone, into one final structure, and is the coefficient over √(3kT/m), with the density-of-states mass. It leaves out capture through excited or hydrogen-like states, other vibrations, Auger capture and light, so a real one can be far larger. The carrier is taken to be in its band, though many oxides trap holes by themselves. A host's atom between the sites, with an empty site beside it, has sometimes just swung aside by about 1 Å, with its bonds whole. A small v is a vacancy.", "notes_with_values_in_HSE06_unless_they_name_another_method": ["Some of these results are doubtful; see the notes after them."], "band_gap_eV": {"HSE06": 3.14, "DD-r²SCAN": 3.5, "HISS": 3.68, "r²SCAN": 2.61}, "level_above_valence_band_eV": {"HSE06": 2.0, "DD-r²SCAN": 2.08, "HISS": 2.03, "r²SCAN": 1.79}, "distance_between_the_minima_u½Å": {"HSE06": 0.61, "DD-r²SCAN": 0.61, "HISS": 0.64, "r²SCAN": 0.57}, "longest_move_of_an_atom_Å": {"HSE06": 0.07, "DD-r²SCAN": 0.07, "HISS": 0.07, "r²SCAN": 0.06}, "part_of_each_relaxation_energy_from_ions_beyond_the_cell_eV": 0.09, "states": [{"charge": 0, "net_spin_μB": 1, "structure_in_HSE06": "Those two atoms are 3.14 Å apart.", "relaxation_energy_eV": {"HSE06": 0.37, "DD-r²SCAN": 0.37, "HISS": 0.42, "r²SCAN": 0.32}, "phonon_energy_meV": {"HSE06": 81, "DD-r²SCAN": 81, "HISS": 84, "r²SCAN": 78}, "Huang_Rhys_factor": {"HSE06": 4.2, "DD-r²SCAN": 4.2, "HISS": 4.7, "r²SCAN": 3.7}}, {"charge": -1, "net_spin_μB": 2, "structure_in_HSE06": "One V lies on a 4-fold site of Si, with 4 C at 2.02 to 2.04 Å. Those two atoms are 3.15 Å apart.", "relaxation_energy_eV": {"HSE06": 0.37, "DD-r²SCAN": 0.37, "HISS": 0.42, "r²SCAN": 0.32}, "phonon_energy_meV": {"HSE06": 79, "DD-r²SCAN": 79, "HISS": 81, "r²SCAN": 76}, "Huang_Rhys_factor": {"HSE06": 4.3, "DD-r²SCAN": 4.3, "HISS": 4.9, "r²SCAN": 3.7}}], "electron_capture": {"reaction": "Ge_Si–V_Si(0) + e⁻ → Ge_Si–V_Si(-1)", "centre": "neutral", "energy_released_eV": {"HSE06": 1.14, "DD-r²SCAN": 1.42, "HISS": 1.65, "r²SCAN": 0.81}, "Marcus's_barrier_eV": {"HSE06": 0.4, "DD-r²SCAN": 0.74, "HISS": 0.9, "r²SCAN": 0.19}, "emitted_light_eV": {"HSE06": 0.77, "DD-r²SCAN": 1.05, "HISS": 1.23, "r²SCAN": 0.5}, "its_width_at_0_K_eV": {"HSE06": 0.43, "DD-r²SCAN": 0.43, "HISS": 0.46, "r²SCAN": 0.39}, "absorbed_light_that_frees_the_carrier_eV": {"HSE06": 1.51, "DD-r²SCAN": 1.8, "HISS": 2.08, "r²SCAN": 1.14}, "doubts_on_the_cross_section": "In HSE06 the capture releases over three times its relaxation energy, where one vibration gives far too little, and other routes usually take over. The coupling is that of one of several orbitals of nearly the same energy, so the carrier's own may differ. With the coupling at Ge_Si–V_Si(0) instead, HSE06 gives 1.3e-18 cm².", "direct_multiphonon_cross_section_at_300_K_cm²": {"HSE06": 4.7e-20, "DD-r²SCAN": 1.4e-21, "HISS": 3.3e-22, "r²SCAN": 5.1e-19}, "its_range_among_the_hybrids_in_decades": 2.2, "in_HSE06": {"coupling_eV_per_u½Å": 0.003, "coupling_taken_at": "Ge_Si–V_Si(-1)", "Sommerfeld_factor_at_300_K": 1.0, "coefficient_at_300_K_cm³_per_s": 9.3e-13, "cross_section_cm²": {"150 K": 5.6e-20, "450 K": 5.6e-20}, "its_activation_energy_near_300_K_eV": 0.0}}, "hole_capture": {"reaction": "Ge_Si–V_Si(-1) + h⁺ → Ge_Si–V_Si(0)", "centre": "attractive", "energy_released_eV": {"HSE06": 2.0, "DD-r²SCAN": 2.08, "HISS": 2.03, "r²SCAN": 1.79}, "Marcus's_barrier_eV": {"HSE06": 1.79, "DD-r²SCAN": 1.95, "HISS": 1.52, "r²SCAN": 1.7}, "emitted_light_eV": {"HSE06": 1.63, "DD-r²SCAN": 1.7, "HISS": 1.6, "r²SCAN": 1.47}, "its_width_at_0_K_eV": {"HSE06": 0.43, "DD-r²SCAN": 0.43, "HISS": 0.45, "r²SCAN": 0.4}, "absorbed_light_that_frees_the_carrier_eV": {"HSE06": 2.37, "DD-r²SCAN": 2.45, "HISS": 2.45, "r²SCAN": 2.11}, "doubts_on_the_cross_section": "In HSE06 the capture releases over three times its relaxation energy, where one vibration gives far too little, and other routes usually take over. An attractive centre often captures much faster through its hydrogen-like states.", "direct_multiphonon_cross_section_at_300_K_cm²": {"HSE06": 2.3e-23, "DD-r²SCAN": 5.8e-24, "HISS": 1e-22, "r²SCAN": 1.1e-22}, "its_range_among_the_hybrids_in_decades": 1.2, "in_HSE06": {"coupling_eV_per_u½Å": 0.0076, "coupling_taken_at": "Ge_Si–V_Si(0)", "Sommerfeld_factor_at_300_K": 13.0, "coefficient_at_300_K_cm³_per_s": 2.1e-16, "cross_section_cm²": {"150 K": 2.9e-23, "450 K": 4.1e-23}, "its_activation_energy_near_300_K_eV": 0.02}}, "agreement_between_methods": {"the_level_lies": {"in the gap's upper half": "HSE06, DD-r²SCAN, HISS and r²SCAN"}, "the_lower_barrier_on_the_curves_is": {"the electron's": "HSE06, DD-r²SCAN, HISS and r²SCAN"}, "the_electron's_capture_is": {"inverted": "HSE06, DD-r²SCAN, HISS and r²SCAN"}, "the_hole's_capture_is": {"inverted": "HSE06, DD-r²SCAN, HISS and r²SCAN"}, "range_of_λ_among_the_hybrids_as_percent_of_its_mean": 14}, "atoms_in_HSE06": {"orbital_that_takes_the_carrier": "By Löwdin's projections at x = 0.5 and one k-point, which can make like atoms differ, it has 84% on V1 (mostly d), and 1% on the half of the atoms that is furthest from the defect.", "bonds_and_near_distances_that_change_most_Å_from_0_to_-1": ["C1–V1 1.952 → 2.019", "C4–V1 1.975 → 2.038", "C6–V1 1.965 → 2.022", "C5–V1 1.965 → 2.022", "Si1–C1 1.886 → 1.843", "Si2–C6 1.875 → 1.837"], "columns": "atom | place at x = 0, in Å from the defect's middle | move to x = 1, in Å | moments at x = 0 and 1, in μB | Bader charges likewise", "nearest_atoms": ["Ge1 | 0.77 0.45 1.29 | -0.01 0.00 0.01 | 0.00 0.01 | 1.58 1.58", "C1 | -2.39 -1.38 -1.86 | -0.05 -0.03 -0.04 | -0.01 0.02 | -2.57 -2.70", "C2 | 2.37 -0.47 0.65 | 0.00 0.00 0.00 | 0.00 0.00 | -2.56 -2.56", "C3 | 0.78 2.29 0.65 | 0.00 0.00 0.00 | 0.00 0.00 | -2.56 -2.57", "C4 | -0.84 -0.49 0.69 | 0.02 0.01 0.05 | 0.00 0.01 | -2.26 -2.35", "C5 | -0.75 1.43 -1.88 | -0.01 0.06 -0.01 | 0.00 0.02 | -2.58 -2.70", "C6 | 0.86 -1.36 -1.88 | 0.05 -0.04 -0.01 | 0.00 0.02 | -2.58 -2.70", "C7 | 0.77 0.45 3.26 | 0.01 0.01 0.01 | 0.00 0.00 | -2.55 -2.57", "Si1 | -2.32 -1.34 -3.74 | -0.01 -0.01 0.01 | 0.00 0.01 | 2.85 2.86", "Si2 | 0.78 -3.11 -1.22 | 0.01 0.00 -0.01 | 0.00 0.01 | 2.86 2.87"]}, "curves_in_HSE06": {"columns": "x | Q in u½Å | the cell's energy in eV above its own minimum, of Ge_Si–V_Si(0) | of Ge_Si–V_Si(-1). Brackets mark a point that the curve leaves out, as one charge's electrons are changing their state there or before it, and a dash one that wasn't obtained.", "points": ["-2.86 | -1.75 | 2.610 | (4.142)", "-2.12 | -1.30 | 1.409 | 2.794", "-1.41 | -0.86 | 0.608 | 1.655", "-0.70 | -0.43 | 0.145 | 0.813", "0.00 | 0.00 | 0.000 | 0.280", "0.25 | 0.15 | 0.018 | 0.157", "0.50 | 0.31 | 0.072 | 0.070", "0.75 | 0.46 | 0.161 | 0.017", "1.00 | 0.61 | 0.284 | 0.000", "1.71 | 1.04 | 0.811 | 0.138", "2.48 | 1.52 | 1.672 | 0.595", "3.28 | 2.01 | 2.855 | 1.394", "4.14 | 2.53 | (4.355) | 2.593"]}, "host_crystal": {"primitive_cell_Å": ["3.0779 0.0000 0.0000", "-1.5390 2.6655 0.0000", "0.0000 0.0000 10.0772"], "supercell_matrix": [[0, 4, 0], [2, -1, -1], [-5, -2, 0]], "nearest_image_Å": 12.3, "means_over_directions_in_r²SCAN": {"optical_permittivity": 6.64, "static_permittivity": 10.0, "mean_longitudinal_optical_phonon_meV": 121}, "masses_of_one_band_and_valley_in_HSE06": {"electron": {"density_of_states": 0.35, "harmonic_mean": 0.34}, "hole": {"density_of_states": 1.6, "harmonic_mean": 0.68}}}, "notes_on_the_results": {"notes_with_values_in_HSE06_unless_they_name_another_method": ["In the search for starts this pair at -1 lay above its separated parts at every Fermi level, so there it isn't bound, and would last only while they can't move."]}, "run_times": ["HSE06 relaxation and search for lower electronic states in our DFT code, 3 runs (160 atoms): 26 to 33 s each on one H100.", "HSE06 in our DFT code: both charges' relaxations, the points of both curves, and the searches for lower electronic states (160 atoms): 241 s on one H100.", "HSE06 relaxation of the perfect supercell, and band edges in the primitive cell, in our DFT code (160 atoms): 12 s on one H200.", "HSE06 electron–phonon couplings with the band edges in our DFT code (160 atoms): 157 s on one H100.", "DD-r²SCAN in our DFT code: both charges' relaxations, the points of both curves, and the searches for lower electronic states (160 atoms): 275 s on one H100.", "DD-r²SCAN relaxation of the perfect supercell, and band edges in the primitive cell, in our DFT code (160 atoms): 15 s on one H100.", "HISS in our DFT code: both charges' relaxations, the points of both curves, and the searches for lower electronic states (160 atoms): 327 s on one H100.", "HISS relaxation of the perfect supercell, and band edges in the primitive cell, in our DFT code (160 atoms): 33 s on one H200.", "r²SCAN in our DFT code: both charges' relaxations, the points of both curves, and the searches for lower electronic states (160 atoms): 1,191 s on 32 vCPUs (AMD EPYC 9755).", "r²SCAN relaxation of the perfect supercell, and band edges in the primitive cell, in our DFT code (160 atoms): 17 s on 32 vCPUs (AMD EPYC)."]}